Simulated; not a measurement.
{"subject": "A step of wet etching: the Ge–Si bond of GeH₃–SiH₃, attacked in water by ClO⁻, as an oxidant, with 3 further water molecules", "context": "The cluster is a free molecule that stands for one site of SiGe, with no lattice to hold it. The etchant is met in alkaline hypochlorite. Clusters and etchants are crossed systematically, so this needn't be a workable etch, and one step's rate isn't a film's etch rate.", "cluster_smiles": "[GeH3:1][SiH3:2]", "etchant_smiles": "[O-:3][Cl:4]", "numbered_atoms": "1 is the centre, 2 leaves it, and 3 or an atom like it attacks, and parts from 4. Protons on N, O, S and halogens are free to move, so the names are of the starting forms.", "total_charge": -1, "method": {"search": "A learned potential (OrbMol-v2), with a correction for the solvent that we fitted to DFT, searched at random for the complexes, intermediates and saddles, with protons passing directly or by way of the other molecules. It kept only paths on which the named etchant breaks the named bond, though a water may bind the centre too, and which leave the cluster's other bonds whole. So an attack by another of the molecules, on another bond or on a capping group may be faster. Most of that search ran on a quicker network that we taught to copy the potential, which then refined the lowest. All structures are closed shells, so no path by way of radicals, or of the solid's own electrons and holes, was searched.", "structures_and_vibrations": "B3LYP-D4 in PySCF, in a C-PCM continuum of water with SMD's radii (but at least 2 Å for metals), then converged the lowest candidates, followed each saddle downhill to both its ends by relaxations in short steps, and gave the vibrations, by differences of its forces. Its basis is def2-SVP on H to F, and def2-TZVP on heavier atoms without the main groups' f functions, with diffuse functions on N, chalcogens and halogens. Every structure, vibration and energy here is from DFT or beyond. ", "energies": "Final energies are single points by PySCF, in the def2-TZVPD basis with density fitting, in SMD's continuum of water at 25 °C, with SMD18's radii for Br and I and at least 2 Å for each metal. Elements past Kr have def2's scalar-relativistic core potentials, and there is no other relativity, no spin–orbit coupling and no counterpoise correction. The second continuum is C-PCM, with 1.2 times the van der Waals radii (1.32 Å for H, and at least 2.4 Å for metals) and no surface tensions. The values in a vacuum are on the same structures. There most ions with two or more negative charges don't bind their last electrons, which only the basis holds in. CCSD(T) is a composite estimate of its basis limit in a vacuum, with ωB97M-V's solvation energy added: Hartree–Fock in quadruple zeta, MP2's correlation extrapolated from triple and quadruple zeta (both by PySCF), and Psi4's DLPNO-CCSD(T) less its local MP2 in triple zeta, with its normal cut-offs, but for a tight one on pairs and looser ones on triples. The bases are jun-cc-pV(n+d)Z for H, B to F and Al to Cl, cc-pwCVnZ for the d block, and aug-cc-pwCVnZ less its highest diffuse shell for the heavier p block, with core potentials from Cu on. The d block's outer cores and the heavier p block's d shells are correlated, and other cores are frozen. On 14 small reactions of ours, the local approximation was 0.014 eV (0.6% of their mean size) from canonical CCSD(T) on average, and at most 0.04 eV (3%), and bound every complex a little too weakly.", "charges_and_bond_orders": "Charges, Wiberg's bond orders (both in intrinsic atomic orbitals) and frontier levels are ωB97M-V's in SMD. Atoms are numbered by their lines in that point's own structure, and angles are in degrees.", "free_energies": "A free energy adds to each method's energy the zero-point and thermal terms of a rigid rotor and harmonic oscillator, with Grimme's free-rotor entropy for soft modes, at 1 mol/L. Each state is the lowest arrangement that was found for it, with no symmetry number or entropy of conformers, so values are for one bond. Changes of conformer and of hydrogen bonds, the moves of protons away from an intermediate's centre or within the reactants' and products' complexes, and a metal's uptake of water are all taken to be fast.", "barriers_and_rates": "The barrier is the largest rise in free energy along the path, from the separate reactants, their complex, or any intermediate that is reached before that rise's top. B3LYP-D4, with estimated thermal terms, judges which minima off the path are so reached. But where such a minimum seemed deep enough to raise the barrier, and its way in lay within about 30 kJ/mol of that top, ωB97M-V at 25 °C settles it for all methods. Every method's barrier is along the path that is lowest by ωB97M-V, which needn't be its own lowest. Rates are Eyring's, with no tunnelling or recrossing. The continuum is that of pure water at 25 °C at every temperature, which is a rough stand-in for a hot or concentrated bath, and its own entropy is counted in the energy. Bringing molecules together costs a gas's entropy here, so a barrier from the separate reactants probably grows too fast with temperature, by roughly 15 kJ/mol in 100 K, and these rates give no reliable activation energy."}, "known_errors": "These calculations missed their check against measurements, in every method. On 31 measured rates of molecules in water, ωB97M-V's barriers are 13 kJ/mol (17%) off on average, which is over a hundredfold in rate. It orders 49 of 53 clearly different pairs of molecules' rates rightly, but its differences are about as far off as the measured ones are large. Against 19 etch rates of Si, Ge and their compounds, each taken as one site's barrier, it's 27 kJ/mol (30%) off, and orders only 16 of 21 clear pairs rightly, so it doesn't predict selectivities. Its 22 activation energies are 30 kJ/mol (51%) too low on average. No molecule tested an oxidation, fluoride's attack on Si, or any bond of Si or Ge but Si–O, and nothing tested HfO₂, ZrO₂, a low-k film or any III–V compound but AlN. For bonds of Ge, ωB97M-V rightly makes SiGe slower than Si in TMAH, but with a barrier 40 kJ/mol (46%) too high. That of Ge in H₂O₂ is 57 (83%) too high, which wrongly makes it slower than Si there, though it really etches far faster. The products' complex is the lowest oxidised form that was found, which may lie further steps beyond the last saddle. The search sought only the transfer of the oxidant's O, and not of its Cl, which may be much faster. In our own tests, three new searches in place of the one, with an earlier and less thorough way of following them up, moved 102 barriers by 4 kJ/mol (6%) on average, 13 of them by over 10, and by at most 26. Converging and vibrating the structures again in a triple-zeta basis on every atom moved 21 smaller cases' barriers by 1.2 kJ/mol (1.4%) on average, and by at most 4. The forces leave out the grid's response. Adding it, on a finer grid, moved 34 structures' free energies by 0.3 kJ/mol on average (0.4% of a typical barrier), and by at most 3.", "separate_reactants": {"about": "The zero of every level is the cluster alone at 1 mol/L, and the etchant together with its waters at 1 mol/L, each in the continuum.", "cluster": {"centre": "Ge2", "centre's_charge": 0.23, "centre's_neighbours": [{"atoms": "Ge2–Si1", "group": "SiH₃, which leaves", "length_ang": 2.39, "bond_order": 1.01, "charge": 0.43}, {"atoms": "Ge2–H6", "group": "H", "length_ang": 1.542, "bond_order": 0.97, "charge": -0.09, "angle_from_the_leaving_atom": 111}, {"atoms": "Ge2–H7", "group": "H", "length_ang": 1.542, "bond_order": 0.97, "charge": -0.09, "angle_from_the_leaving_atom": 111}, {"atoms": "Ge2–H8", "group": "H", "length_ang": 1.542, "bond_order": 0.97, "charge": -0.09, "angle_from_the_leaving_atom": 111}], "highest_filled_eV": -10.049, "lowest_empty_eV": 1.314}, "etchant_with_its_waters": {"molecules": "OCl⁻ + 3 H₂O", "highest_filled_eV": -9.177, "imaginary_modes_counted_as_real_per_cm": ["35i"]}}, "mechanism": "oxidation in one step", "lowest_path_found": [{"point": "the reactants' complex", "molecules": "GeSiH₆ + OCl⁻ + 3 H₂O", "free_energy_at_25_C_kJ_per_mol": {"ωB97M-V": 30.5, "PBE0-D3(BJ)": 31.1, "r²SCAN-D4": 30.2, "LC-ωPBE-D3(BJ)": 31.4, "CCSD(T)": 32.1, "ωB97M-V in C-PCM": 40.0}, "energy_without_thermal_terms_by_ωB97M-V_kJ_per_mol": -21.9, "centre": "Ge1", "centre's_charge": 0.22, "centre's_neighbours": [{"atoms": "Ge1–Si2", "group": "SiH₃, which leaves", "length_ang": 2.389, "bond_order": 1.01, "charge": 0.43}, {"atoms": "Ge1–H8", "group": "H", "length_ang": 1.544, "bond_order": 0.97, "charge": -0.08, "angle_from_the_leaving_atom": 110}, {"atoms": "Ge1–H9", "group": "H", "length_ang": 1.543, "bond_order": 0.97, "charge": -0.09, "angle_from_the_leaving_atom": 111}, {"atoms": "Ge1–H10", "group": "H", "length_ang": 1.541, "bond_order": 0.97, "charge": -0.09, "angle_from_the_leaving_atom": 112}], "imaginary_modes_counted_as_real_per_cm": ["34i"]}, {"point": "saddle 1", "what": "Between the two ends of its descents, Ge1–O3 forms, Si2–O3 forms, Ge1–Si2 breaks and O3–Cl4 breaks.", "unstable_mode_per_cm": "347i", "that_mode_mostly_changes": ["O3–Cl4", "Ge1–O3", "Si2–O3"], "free_energy_at_25_C_kJ_per_mol": {"ωB97M-V": 61.9, "PBE0-D3(BJ)": 54.0, "r²SCAN-D4": 31.8, "LC-ωPBE-D3(BJ)": 84.2, "CCSD(T)": 59.8, "ωB97M-V in C-PCM": 58.8}, "energy_without_thermal_terms_by_ωB97M-V_kJ_per_mol": -1.7, "centre": "Ge1", "centre's_charge": 0.15, "centre's_neighbours": [{"atoms": "Ge1–Si2", "group": "SiH₃(O), which leaves", "length_ang": 2.483, "bond_order": 0.78, "charge": 0.64}, {"atoms": "Ge1–O3", "group": "O(Cl)(Si)", "length_ang": 2.732, "bond_order": 0.11, "charge": -0.68, "hydrogen_bonds_accepted": 2, "angle_from_the_leaving_atom": 41}, {"atoms": "Ge1–H8", "group": "H", "length_ang": 1.547, "bond_order": 0.95, "charge": -0.11, "angle_from_the_leaving_atom": 126}, {"atoms": "Ge1–H9", "group": "H", "length_ang": 1.553, "bond_order": 0.96, "charge": -0.1, "angle_from_the_leaving_atom": 105}, {"atoms": "Ge1–H10", "group": "H", "length_ang": 1.553, "bond_order": 0.96, "charge": -0.1, "angle_from_the_leaving_atom": 105}], "other_changing_bonds": [{"atoms": "Si2–O3", "length_ang": 1.836, "bond_order": 0.41}, {"atoms": "O3–Cl4", "length_ang": 1.854, "bond_order": 0.84}]}, {"point": "the products' complex", "molecules": "GeSiH₆O + Cl⁻ + 3 H₂O", "free_energy_at_25_C_kJ_per_mol": {"PBE0-D3(BJ)": -353.1, "r²SCAN-D4": -364.3, "LC-ωPBE-D3(BJ)": -365.4, "CCSD(T)": -372.7, "ωB97M-V in C-PCM": -380.2}, "energy_without_thermal_terms_by_ωB97M-V_kJ_per_mol": -449.1, "centre": "Ge1", "centre's_charge": 0.82, "centre's_neighbours": [{"atoms": "Ge1–Si2", "group": "SiH₃(O), which leaves", "length_ang": 3.171, "bond_order": 0, "charge": 1.01}, {"atoms": "Ge1–O3", "group": "O(Si)", "length_ang": 1.843, "bond_order": 0.67, "charge": -0.96, "hydrogen_bonds_accepted": 2}, {"atoms": "Ge1–H8", "group": "H", "length_ang": 1.531, "bond_order": 0.95, "charge": -0.09}, {"atoms": "Ge1–H9", "group": "H", "length_ang": 1.531, "bond_order": 0.95, "charge": -0.09}, {"atoms": "Ge1–H10", "group": "H", "length_ang": 1.536, "bond_order": 0.94, "charge": -0.09}]}], "barrier": {"at_25_C_kJ_per_mol": {"ωB97M-V": 61.9, "PBE0-D3(BJ)": 54.0, "r²SCAN-D4": 31.8, "LC-ωPBE-D3(BJ)": 84.2, "CCSD(T)": 59.8, "ωB97M-V in C-PCM": 58.8}, "range_over_the_methods_kJ_per_mol": 52.4, "that_range_as_percent_of_ωB97M-V's_barrier": 85, "by_ωB97M-V_it_runs": "from the separate reactants to saddle 1", "its_parts_by_ωB97M-V_kJ_per_mol": {"energy_in_a_vacuum": -49.0, "the_continuum": 47.3, "zero_point_energy": 9.6, "thermal_enthalpy": -2.2, "minus_T_times_entropy": 56.1}, "the_same_rise_by_the_structures'_B3LYP-D4_kJ_per_mol": 58.2}, "rates": [{"celsius": 25, "barrier_by_ωB97M-V_kJ_per_mol": 61.9, "log10_of_the_rate_per_second_with_1_mol_per_L_of_etchant": {"ωB97M-V": 1.9, "PBE0-D3(BJ)": 3.3, "r²SCAN-D4": 7.2, "LC-ωPBE-D3(BJ)": -2.0, "CCSD(T)": 2.3, "ωB97M-V in C-PCM": 2.5}, "log10_of_the_dilute_rate_constant_from_the_separate_reactants_by_ωB97M-V_L_per_mol_s": 1.9}, {"celsius": 80, "barrier_by_ωB97M-V_kJ_per_mol": 71.8, "log10_of_the_rate_per_second_with_1_mol_per_L_of_etchant": {"ωB97M-V": 2.2, "PBE0-D3(BJ)": 3.4, "r²SCAN-D4": 6.7, "LC-ωPBE-D3(BJ)": -1.1, "CCSD(T)": 2.6, "ωB97M-V in C-PCM": 2.7}}], "another_path": {"mechanism": "oxidation in several steps", "points": ["the reactants' complex", {"point": "saddle 2", "what": "Between the two ends of its descents, Si2–O3 forms.", "unstable_mode_per_cm": "15, which isn't imaginary", "that_mode_mostly_changes": ["Si2–O3"], "free_energy_at_25_C_kJ_per_mol": {"ωB97M-V": 44.0, "PBE0-D3(BJ)": 46.7, "r²SCAN-D4": 40.6, "LC-ωPBE-D3(BJ)": 52.3, "CCSD(T)": 48.4, "ωB97M-V in C-PCM": 39.7}, "energy_without_thermal_terms_by_ωB97M-V_kJ_per_mol": -21.5, "centre": "Ge1", "centre's_charge": 0.18, "centre's_neighbours": [{"atoms": "Ge1–Si2", "group": "SiH₃(O), which leaves", "length_ang": 2.403, "bond_order": 0.95, "charge": 0.52}, {"atoms": "Ge1–H8", "group": "H", "length_ang": 1.55, "bond_order": 0.97, "charge": -0.1, "angle_from_the_leaving_atom": 109}, {"atoms": "Ge1–H9", "group": "H", "length_ang": 1.543, "bond_order": 0.96, "charge": -0.1, "angle_from_the_leaving_atom": 120}, {"atoms": "Ge1–H10", "group": "H", "length_ang": 1.551, "bond_order": 0.97, "charge": -0.1, "angle_from_the_leaving_atom": 109}], "other_changing_bonds": [{"atoms": "Si2–O3", "length_ang": 2.123, "bond_order": 0.23}]}, {"point": "intermediate 1", "what": "an intermediate with the bond whole", "molecules": "GeSiH₆OCl⁻ + 3 H₂O", "free_energy_at_25_C_kJ_per_mol": {"ωB97M-V": 40.1, "PBE0-D3(BJ)": 42.5, "r²SCAN-D4": 37.6, "LC-ωPBE-D3(BJ)": 46.9, "CCSD(T)": 45.2, "ωB97M-V in C-PCM": 37.5}, "energy_without_thermal_terms_by_ωB97M-V_kJ_per_mol": -21.2, "centre": "Ge1", "centre's_charge": 0.18, "centre's_neighbours": [{"atoms": "Ge1–Si2", "group": "SiH₃(O), which leaves", "length_ang": 2.396, "bond_order": 0.97, "charge": 0.49}, {"atoms": "Ge1–H8", "group": "H", "length_ang": 1.55, "bond_order": 0.97, "charge": -0.1, "angle_from_the_leaving_atom": 109}, {"atoms": "Ge1–H9", "group": "H", "length_ang": 1.55, "bond_order": 0.97, "charge": -0.1, "angle_from_the_leaving_atom": 109}, {"atoms": "Ge1–H10", "group": "H", "length_ang": 1.542, "bond_order": 0.96, "charge": -0.1, "angle_from_the_leaving_atom": 119}], "imaginary_modes_counted_as_real_per_cm": ["62i", "14i"]}, {"point": "saddle 3", "what": "Between the two ends of its descents, Ge1–O3 forms, Ge1–Si2 breaks and O3–Cl4 breaks.", "unstable_mode_per_cm": "340i", "that_mode_mostly_changes": ["O3–Cl4", "Ge1–O3", "Si2–O3"], "free_energy_at_25_C_kJ_per_mol": {"ωB97M-V": 62.8, "PBE0-D3(BJ)": 55.0, "r²SCAN-D4": 33.2, "LC-ωPBE-D3(BJ)": 85.6, "CCSD(T)": 61.2, "ωB97M-V in C-PCM": 57.5}, "energy_without_thermal_terms_by_ωB97M-V_kJ_per_mol": -0.8, "centre": "Ge1", "centre's_charge": 0.15, "centre's_neighbours": [{"atoms": "Ge1–Si2", "group": "SiH₃(O), which leaves", "length_ang": 2.483, "bond_order": 0.78, "charge": 0.64}, {"atoms": "Ge1–O3", "group": "O(Cl)(Si)", "length_ang": 2.739, "bond_order": 0.11, "charge": -0.69, "hydrogen_bonds_accepted": 2, "angle_from_the_leaving_atom": 41}, {"atoms": "Ge1–H8", "group": "H", "length_ang": 1.554, "bond_order": 0.96, "charge": -0.11, "angle_from_the_leaving_atom": 105}, {"atoms": "Ge1–H9", "group": "H", "length_ang": 1.546, "bond_order": 0.95, "charge": -0.11, "angle_from_the_leaving_atom": 126}, {"atoms": "Ge1–H10", "group": "H", "length_ang": 1.553, "bond_order": 0.96, "charge": -0.1, "angle_from_the_leaving_atom": 106}], "other_changing_bonds": [{"atoms": "Si2–O3", "length_ang": 1.83, "bond_order": 0.41}, {"atoms": "O3–Cl4", "length_ang": 1.853, "bond_order": 0.84}]}, "the products' complex"], "barrier_at_25_C_kJ_per_mol": {"ωB97M-V": 62.8, "PBE0-D3(BJ)": 55.0, "r²SCAN-D4": 40.6, "LC-ωPBE-D3(BJ)": 85.6, "CCSD(T)": 61.2, "ωB97M-V in C-PCM": 57.5}}, "net_reaction": {"about": "That bond's reaction with the neutral reagent, between separate molecules in the continuum with no explicit water, each at 1 mol/L but for water, which is pure. The path's own products may differ from these, as by taking up water. Against eight measured equilibria, ωB97M-V's net reactions are 28 kJ/mol (109%) too favourable for the four in which HF replaces a borate's OH, and 6 (47%) off on average for the rest.", "smiles": "OCl + [SiH3][GeH3] >> Cl + [SiH3][O][GeH3]", "free_energy_at_25_C_kJ_per_mol": {"ωB97M-V": -342.4, "PBE0-D3(BJ)": -322.3, "r²SCAN-D4": -334.8, "LC-ωPBE-D3(BJ)": -339.6, "CCSD(T)": -343.5, "ωB97M-V in C-PCM": -342.4}, "energy_without_thermal_terms_by_ωB97M-V_kJ_per_mol": -346.2}, "starts_in_the_search": 9624, "doubts": ["Some of these results are doubtful; see the notes after them."], "series": ["Ge–SiH₃, with H or SiH₃ on the centre, in which what changes is the number of SiH₃ groups on the centre", "Ge–SiH₃, with H or OH on the centre, in which what changes is the number of OH groups on the centre", "Ge–SiH₃, with H or F on the centre, in which what changes is the number of F groups on the centre", "MH₃–M′H₃, in which what changes is the elements M and M′", "GeH₃–SiH₃ with each etchant"], "structures_ang": {"the separate cluster": ["Si -0.064 -1.006 -0.659", "Ge 0.063 0.990 0.649", "H -1.444 -1.201 -1.174", "H 0.865 -0.924 -1.816", "H 0.305 -2.189 0.162", "H -0.323 2.220 -0.197", "H 1.495 1.201 1.182", "H -0.896 0.911 1.854"], "the reactants' complex": ["Ge 1.213 -0.762 1.969", "Si 1.029 1.460 1.112", "O -0.982 -0.801 -1.338", "Cl -1.625 -2.080 -2.261", "O -2.529 -0.494 0.809", "O -1.628 1.519 -2.482", "O 1.606 -0.587 -1.932", "H 2.327 -0.818 3.037", "H -0.102 -1.208 2.643", "H 1.558 -1.783 0.868", "H 2.315 1.877 0.495", "H 0.729 2.392 2.232", "H -0.049 1.579 0.102", "H -1.996 -0.770 1.569", "H -1.930 -0.629 0.019", "H -1.258 2.177 -1.874", "H -1.394 0.642 -2.062", "H 2.077 -1.027 -1.210", "H 0.640 -0.688 -1.695"], "saddle 1": ["Ge -0.198 1.498 1.245", "Si -0.581 -0.820 2.047", "O -0.159 -1.056 0.276", "Cl -0.135 -2.792 -0.376", "O -1.643 -0.035 -1.839", "O 0.835 0.151 -3.225", "O 2.289 -0.355 -0.837", "H 0.202 1.895 -0.195", "H 0.890 2.083 2.185", "H -1.507 2.267 1.570", "H 0.514 -1.708 2.543", "H -1.897 -1.521 1.942", "H -0.866 -0.131 3.399", "H -1.182 -0.367 -1.033", "H -1.932 0.859 -1.601", "H -0.064 0.122 -2.832", "H 1.423 -0.002 -2.454", "H 1.453 -0.583 -0.364", "H 2.559 0.493 -0.454"], "the products' complex": ["Ge -0.062 -1.312 1.877", "Si 2.387 -0.447 0.059", "O 0.785 -0.470 0.473", "Cl -0.465 2.163 -2.961", "O -0.487 2.107 0.187", "O -0.974 -0.724 -1.800", "O -2.848 0.477 0.019", "H -0.707 -0.183 2.685", "H -1.076 -2.252 1.219", "H 1.044 -2.053 2.643", "H 2.890 -1.827 -0.156", "H 2.504 0.333 -1.194", "H 3.193 0.194 1.129", "H -0.007 1.269 0.343", "H -0.458 2.209 -0.794", "H -0.820 0.143 -2.246", "H -0.344 -0.711 -1.052", "H -2.173 1.160 0.215", "H -2.382 -0.074 -0.644"], "saddle 2": ["Ge -0.979 1.336 -1.300", "Si -2.244 -0.442 -0.295", "O -0.374 -0.920 0.587", "Cl -0.385 -2.299 1.605", "O 1.705 -1.382 -1.071", "O 3.223 0.278 0.657", "O 0.853 1.007 2.027", "H -1.656 2.689 -0.959", "H 0.518 1.491 -0.962", "H -1.071 1.200 -2.842", "H -2.174 -1.821 -0.851", "H -3.549 -0.012 -0.985", "H -2.719 -0.324 1.111", "H 1.531 -0.912 -1.900", "H 0.897 -1.216 -0.514", "H 2.789 -0.310 0.001", "H 2.471 0.590 1.207", "H 0.817 0.733 2.955", "H 0.345 0.310 1.529"], "intermediate 1": ["Ge -0.129 1.505 1.395", "Si -0.532 -0.731 2.155", "O -0.153 -1.212 0.009", "Cl -0.264 -2.874 -0.366", "O -1.680 0.007 -1.814", "O 0.744 0.406 -3.232", "O 2.218 -0.445 -0.961", "H 1.041 2.113 2.209", "H -1.367 2.380 1.716", "H 0.201 1.728 -0.094", "H 0.617 -1.651 2.354", "H -1.838 -1.375 1.860", "H -0.781 -0.339 3.611", "H -1.154 -0.435 -1.088", "H -1.964 0.850 -1.430", "H -0.148 0.320 -2.830", "H 1.344 0.146 -2.499", "H 1.356 -0.728 -0.542", "H 2.492 0.333 -0.454"], "saddle 3": ["Ge -1.562 0.405 -1.283", "Si -0.079 2.317 -0.727", "O 0.611 0.960 0.289", "Cl 2.081 1.358 1.345", "O -0.779 -0.509 2.298", "O 1.619 -1.452 -0.623", "O 0.436 -2.902 1.405", "H -1.544 0.320 -2.834", "H -1.410 -1.043 -0.764", "H -2.994 0.866 -0.899", "H 1.200 2.592 -1.451", "H -0.293 3.230 0.438", "H -0.993 3.087 -1.705", "H -0.401 -1.388 2.077", "H -0.375 0.079 1.626", "H 1.187 -1.681 -1.459", "H 1.248 -0.568 -0.385", "H 1.140 -3.224 1.989", "H 0.908 -2.446 0.665"]}, "notes_on_the_results": {"doubts": ["For saddle 2: the surface is so flat that the vibrations don't confirm it as a saddle."]}, "run_times": ["search by a learned potential (OrbMol-v2) plus a model of solvation, 2 runs (11 to 19 atoms): 164 to 799 s each on 16 vCPUs (AMD EPYC).", "convergence of saddles, with the descents to their ends, by B3LYP-D4 in C-PCM water, in PySCF, 3 runs (19 atoms): 355 to 587 s each on 8 vCPUs (AMD EPYC).", "relaxation of the lowest candidates by B3LYP-D4 in C-PCM water, in PySCF, 4 runs (19 atoms): 101 to 380 s each on 8 vCPUs (AMD EPYC, Intel Xeon).", "vibrations by B3LYP-D4 in C-PCM water, in PySCF, 6 runs (19 atoms): 272 to 421 s each on 16 vCPUs (AMD EPYC, Intel Xeon).", "search by a learned potential (OrbMol-v2) plus a model of solvation, 4 runs (2 to 9 atoms): 9 to 168 s each on 4 vCPUs (AMD EPYC).", "relaxation of the lowest candidates by B3LYP-D4 in C-PCM water, in PySCF, 5 runs (2 to 11 atoms): 14 to 142 s each on 4 vCPUs (AMD EPYC, Intel Xeon).", "vibrations by B3LYP-D4 in C-PCM water, in PySCF, 5 runs (2 to 11 atoms): 7 to 135 s each on 4 vCPUs (AMD EPYC).", "def2-TZVPD single points in PySCF, in four functionals in SMD water, and in ωB97M-V also in C-PCM and a vacuum, 11 runs (2 to 19 atoms): 9 to 452 s each on 4 vCPUs (AMD EPYC, Intel Xeon)."]}